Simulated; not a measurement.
{"material": "amorphous Ge₃₃Se₅₄Te₁₃", "family": "selector and phase-change alloys", "design": {"base": "Se", "second": "Ge", "second_percent": 33, "third": "Te", "third_percent": 13, "fourth": null, "fourth_percent": 0}, "nominal_atomic_percent": {"Ge": 33.0, "Se": 54.0, "Te": 13.0}, "method": "A learned potential (a NEP) cooled 6 melts of about 100 atoms (starting temperature 1200 K) at 0.7 K/ps, under 0.3 GPa, and another, PET-MAD, annealed them. r²SCAN+rVV10 then relaxed each glass's atoms and volume at 0 K. The melts were cooled under a load, which was chosen to bring six trial glasses near their measured densities. So fast a quench leaves more disorder than a real glass has, and the composition may really crystallise or unmix. VASP then calculated the cells in r²SCAN+rVV10 at one k-point, without spin. A cell counts as relaxed if no force is over 0.15 eV/Å. A learned potential proposes how the ions follow a strain or a field, and directions in which it slides are pinned. That can leave one cell's modulus a fifth too high. The moduli are Voigt's averages, an upper bound. Neighbours are counted within 0.4 Å of the sum of their covalent radii but not across four-membered rings, and their means are over the atoms. The mean bond length averages each kind of bond's median. The formation energy is from the elements' crystals and molecules, whose runs had their own cutoff and k-meshes, with no correction. The electrons' responses are plain r²SCAN's. The spectrum is of independent electrons on a finer mesh, with the empty bands raised by HSE06's shift. Tauc's line is fitted where α is 100,000 to 400,000 per cm. The index is at 1550 nm, from that spectrum alone. The index leaves out the defects' absorption, below the Tauc gap or under 0.25 eV in r²SCAN. A nearly gapless cell's index can be a fifth from the others'.", "check_against_measurements": {"summary": "Against measurements on chalcogenide films and glasses, this method's mean error, and its root-mean-square error in a change, were: density 3% low and 4% (32 cases, and 1 with no value); Young's modulus 14% low and 20% (32 cases); index 7% high and 11% (18 cases); dielectric constant κ 4% high and 24% (8 cases, and 2 with no value); Tauc gap 22% low and 29% (27 cases). Over amorphous materials of all sorts, they were 1% high and 2% for 50 bond lengths, and 1% high and 13% for 53 coordination numbers. Between like materials the Tauc gap did no better than predicting no change. There were too few cases to judge dielectric constant κ. No formation energy or thermal conductivity was compared.", "properties": {"density": {"bar": "met", "least_change_taken_as_resolved": "10%"}, "Young's modulus": {"bar": "missed, with an error in a change of 20%, against a bar of 13% and 44% for predicting no change", "least_change_taken_as_resolved": "22%"}, "refractive index": {"bar": "missed, with an error in a change of 11%, against a bar of 3.5% and 22% for predicting no change", "least_change_taken_as_resolved": "13%"}, "mean bond length": {"bar": "missed, with an error in a change of 2.7% among films, against a bar of 2% and 22% for predicting no change", "least_change_taken_as_resolved": "4%"}, "mean coordination number": {"bar": "missed, with an error in a change of 13% (15% among films), against a bar of 10% and 69% for predicting no change", "least_change_taken_as_resolved": "17%"}}, "failed": {"Tauc gap, between like materials": "an error in a change of 29%, against a bar of 9% and 24% for predicting no change"}}, "remarks": ["Tauc's line is fitted to the cells' mean r²SCAN spectrum of independent electrons, raised by that much, where α is 100,000 to 400,000 cm⁻¹."], "density_g_per_cm3": {"mean": 4.419, "standard_error": 0.022, "cells": 6}, "youngs_modulus_gpa": {"mean": 17.622, "standard_error": 0.641, "cells": 6}, "refractive_index": {"mean": 2.738, "standard_error": 0.01, "cells": 4}, "static_dielectric_constant": {"mean": 10.671, "standard_error": 0.22, "cells": 4}, "tauc_gap_ev": {"mean": 1.27, "standard_error": 0.042, "cells": 4}, "mean_coordination": {"mean": 2.647, "standard_error": 0.015, "cells": 6}, "mean_bond_length_angstrom": {"mean": 2.432, "standard_error": 0.002, "cells": 6}, "formation_energy_ev_per_atom": {"mean": -0.154, "standard_error": 0.003, "cells": 6}, "reuss_lower_bound_on_youngs_modulus_gpa": 14.666, "neighbours": {"Ge": {"Ge": {"number": 0.091, "median_distance_angstrom": 2.551}, "Se": {"number": 3.202, "median_distance_angstrom": 2.385}, "Te": {"number": 0.54, "median_distance_angstrom": 2.612}}, "Se": {"Ge": {"number": 1.957, "median_distance_angstrom": 2.385}, "Te": {"number": 0.077, "median_distance_angstrom": 2.61}}, "Te": {"Ge": {"number": 1.372, "median_distance_angstrom": 2.612}, "Se": {"number": 0.321, "median_distance_angstrom": 2.61}, "Te": {"number": 0.436, "median_distance_angstrom": 2.746}}}, "spectrum": {"note": "Near and below the gap it includes the defect states that so fast a quench leaves.", "photon_energy_ev": [0.3, 0.8, 1.3, 1.8, 2.3, 2.8, 3.3, 3.8, 4.3], "epsilon_2": [0.0, 0.0, 0.167, 1.644, 3.829, 5.643, 6.411, 6.168, 6.87]}, "notes_on_the_results": {"remarks": ["HSE06's highest filled and lowest empty levels at Γ, which may be a defect's, lie 1.34, 1.34, 1.26, 1.29 eV apart in the cells. It puts the six levels on each side of the gap 0.49 eV further apart, on average, than r²SCAN does.", "The cells' own indices are 2.737, 2.752, 2.710, 2.751, and those cells' mean density is 4.445 g/cm³."]}, "run_times": ["melt and quench on a learned NEP in LAMMPS, and an anneal on PET-MAD-S 1.6, 6 runs (100 atoms): 756 to 1,386 s each on 4 vCPUs (AMD EPYC, Intel Xeon).", "r²SCAN+rVV10 relaxation in VASP, 6 runs (100 atoms): 608 to 5,313 s each on 16 vCPUs (AMD EPYC).", "r²SCAN response to a field in VASP, 4 runs (100 atoms): 1,232 to 4,756 s each on 16 vCPUs (AMD EPYC, Intel Xeon).", "r²SCAN+rVV10 force constants in VASP, 4 runs (100 atoms): 515 to 1,152 s each on 16 vCPUs (AMD EPYC).", "r²SCAN+rVV10 elastic constants in VASP, 6 runs (100 atoms): 994 to 1,449 s each on 16 vCPUs (AMD EPYC).", "HSE06 levels in VASP, 4 runs (100 atoms): 133 to 224 s each on 16 vCPUs (AMD EPYC, Intel Xeon).", "r²SCAN optical spectrum in VASP, 4 runs (100 atoms): 444 to 612 s each on 16 vCPUs (AMD EPYC)."]}